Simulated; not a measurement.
{"series": "on α-cristobalite SiO₂(101) with 4.9 single silanols per nm²: first M(OMe)₄ binds at O–H and loses OMe as MeOH; and in this step NH₃ replaces the grafted group's OMe with NH₂, releasing MeOH", "what_changes": "the central atom M", "about": "These values are gathered from the members' own records, and the series may have further members that aren't given here. A pair of members is compared in the methods that have both. The methods disagree on it if two put it in opposite orders, each by more than any stated margin, and it's otherwise too close to tell if one is within that margin. Signs are counted likewise. A percentage is null where the mean size is within the margin. Agreement between methods doesn't show that they're right.", "quantities": [{"quantity": "the barrier from the lowest earlier minimum on the surface to the saddle, in eV", "methods_and_checks": ["Plane-wave PAW DFT on slabs in VASP 6.6.1, with no zero-point terms. A learned potential proposed the structures, r²SCAN+rVV10 converged them, and any other method is a single point on those. This sort of step missed our check against measurements. Against 4 measured apparent activation energies, of silanes with silica's OH and of water with Al–CH₃, with zero-point terms added, r²SCAN+rVV10 was off by 0.27 eV on average (31% of their mean size), and too low in 2. On the same structures the error was 0.26 eV (30%) in HSE06-D3(BJ), 0.28 eV (33%) in rev-vdW-DF2, 0.48 eV (56%) in RPBE. Of 5 differences over 0.3 eV between those cases, r²SCAN+rVV10 had the right sign in 3, and was off by 0.45 eV (55%) on average. One reference was measured in supercritical CO₂, and one is our slope through two measured rates. No barrier of a metal precursor, or on a nitride, was checked. As a rough test of energies, one molecule's ligand exchanges in r²SCAN+rVV10 released this share of a whole cycle's measured heat, which includes the film's condensation: 72% for Al₂O₃. These checks, and any counts of repeated searches, are from calculations in our DFT code, another code. On our DFT code's structures for 81 cases, VASP's barriers and energies differed from that code's by a mean 0.016 eV in r²SCAN+rVV10 (1.4% of their mean size), by 0.009 eV or less in HSE06-D3(BJ) and RPBE (under 1%), and by 0.031 eV in rev-vdW-DF2 (3%). In the 38 quickest of 64 cases that were repeated whole, r²SCAN+rVV10's values differed by a median 0.013 eV (1%). But three of those searches ended with another path or site, and had values up to fourfold, or 1.5 eV, apart. RPBE has no dispersion term, so can put a state that dispersion binds, as it does a large adsorbed molecule, far too high. The methods' agreement is therefore also counted without it. A value “on a cluster” is a hybrid's on the slab, corrected to the named method on a cluster that is cut from it, and so isn't independent of that hybrid's."], "members": [{"member": "Ge", "note": "Its own record lists a doubt.", "r²SCAN+rVV10": 0.64, "CCSD(T) on a cluster": 0.99, "HSE06-D3(BJ)": 0.8, "rev-vdW-DF2": 0.68, "RPBE": 1.01, "ωB97M-V on a cluster": 0.88}, {"member": "Sn", "r²SCAN+rVV10": 0.7, "CCSD(T) on a cluster": 0.76, "HSE06-D3(BJ)": 0.6, "rev-vdW-DF2": 0.59, "RPBE": 0.47, "ωB97M-V on a cluster": 0.79}], "agreement": {"margin": 0.03, "all methods but CCSD(T) on a cluster and RPBE and ωB97M-V on a cluster": {"on_each_member's_sign": {"agree": 2, "disagree": 0}, "on_each_pair's_order": {"agree": 0, "disagree": 1}}, "all methods": {"on_each_member's_sign": {"agree": 2, "disagree": 0}, "on_each_pair's_order": {"agree": 0, "disagree": 1}}, "HSE06-D3(BJ) against r²SCAN+rVV10": {"on_each_member's_sign": {"agree": 2, "disagree": 0}, "on_each_pair's_order": {"agree": 0, "disagree": 1}, "mean_difference": 0.03, "mean_absolute_difference_as_percent_of_the_mean_size": 19.4, "mean_absolute_difference_in_changes_between_members_as_percent_of_their_mean_size": 433.3}, "rev-vdW-DF2 against r²SCAN+rVV10": {"on_each_member's_sign": {"agree": 2, "disagree": 0}, "on_each_pair's_order": {"agree": 0, "disagree": 1}, "mean_difference": -0.035, "mean_absolute_difference_as_percent_of_the_mean_size": 11.2, "mean_absolute_difference_in_changes_between_members_as_percent_of_their_mean_size": 250.0}, "CCSD(T) on a cluster against r²SCAN+rVV10": {"on_each_member's_sign": {"agree": 2, "disagree": 0}, "on_each_pair's_order": {"agree": 0, "disagree": 1}, "mean_difference": 0.205, "mean_absolute_difference_as_percent_of_the_mean_size": 30.6, "mean_absolute_difference_in_changes_between_members_as_percent_of_their_mean_size": 483.3}, "RPBE against r²SCAN+rVV10": {"on_each_member's_sign": {"agree": 2, "disagree": 0}, "on_each_pair's_order": {"agree": 0, "disagree": 1}, "mean_difference": 0.07, "mean_absolute_difference_as_percent_of_the_mean_size": 44.8, "mean_absolute_difference_in_changes_between_members_as_percent_of_their_mean_size": 1000.0}, "ωB97M-V on a cluster against r²SCAN+rVV10": {"on_each_member's_sign": {"agree": 2, "disagree": 0}, "on_each_pair's_order": {"agree": 0, "disagree": 1}, "mean_difference": 0.165, "mean_absolute_difference_as_percent_of_the_mean_size": 24.6, "mean_absolute_difference_in_changes_between_members_as_percent_of_their_mean_size": 250.0}}}, {"quantity": "the largest rise on the whole way from the reactants to the products, any desorption included, in eV", "methods_and_checks": ["Plane-wave PAW DFT on slabs in VASP 6.6.1, with no zero-point terms. A learned potential proposed the structures, r²SCAN+rVV10 converged them, and any other method is a single point on those. This sort of step missed our check against measurements. Against 4 measured apparent activation energies, of silanes with silica's OH and of water with Al–CH₃, with zero-point terms added, r²SCAN+rVV10 was off by 0.27 eV on average (31% of their mean size), and too low in 2. On the same structures the error was 0.26 eV (30%) in HSE06-D3(BJ), 0.28 eV (33%) in rev-vdW-DF2, 0.48 eV (56%) in RPBE. Of 5 differences over 0.3 eV between those cases, r²SCAN+rVV10 had the right sign in 3, and was off by 0.45 eV (55%) on average. One reference was measured in supercritical CO₂, and one is our slope through two measured rates. No barrier of a metal precursor, or on a nitride, was checked. As a rough test of energies, one molecule's ligand exchanges in r²SCAN+rVV10 released this share of a whole cycle's measured heat, which includes the film's condensation: 72% for Al₂O₃. These checks, and any counts of repeated searches, are from calculations in our DFT code, another code. On our DFT code's structures for 81 cases, VASP's barriers and energies differed from that code's by a mean 0.016 eV in r²SCAN+rVV10 (1.4% of their mean size), by 0.009 eV or less in HSE06-D3(BJ) and RPBE (under 1%), and by 0.031 eV in rev-vdW-DF2 (3%). In the 38 quickest of 64 cases that were repeated whole, r²SCAN+rVV10's values differed by a median 0.013 eV (1%). But three of those searches ended with another path or site, and had values up to fourfold, or 1.5 eV, apart. RPBE has no dispersion term, so can put a state that dispersion binds, as it does a large adsorbed molecule, far too high. The methods' agreement is therefore also counted without it. A value “on a cluster” is a hybrid's on the slab, corrected to the named method on a cluster that is cut from it, and so isn't independent of that hybrid's."], "members": [{"member": "Ge", "note": "Its own record lists a doubt.", "r²SCAN+rVV10": 1.13, "CCSD(T) on a cluster": 1.15, "HSE06-D3(BJ)": 1.05, "rev-vdW-DF2": 1.09, "RPBE": 1.01, "ωB97M-V on a cluster": 1.11}, {"member": "Sn", "r²SCAN+rVV10": 1.69, "CCSD(T) on a cluster": 1.5, "HSE06-D3(BJ)": 1.37, "rev-vdW-DF2": 1.46, "RPBE": 0.65, "ωB97M-V on a cluster": 1.55}], "agreement": {"margin": 0.03, "all methods but CCSD(T) on a cluster and RPBE and ωB97M-V on a cluster": {"on_each_member's_sign": {"agree": 2, "disagree": 0}, "on_each_pair's_order": {"agree": 1, "disagree": 0}}, "all methods": {"on_each_member's_sign": {"agree": 2, "disagree": 0}, "on_each_pair's_order": {"agree": 0, "disagree": 1}}, "HSE06-D3(BJ) against r²SCAN+rVV10": {"on_each_member's_sign": {"agree": 2, "disagree": 0}, "on_each_pair's_order": {"agree": 1, "disagree": 0}, "mean_difference": -0.2, "mean_absolute_difference_as_percent_of_the_mean_size": 14.2, "mean_absolute_difference_in_changes_between_members_as_percent_of_their_mean_size": 42.9}, "rev-vdW-DF2 against r²SCAN+rVV10": {"on_each_member's_sign": {"agree": 2, "disagree": 0}, "on_each_pair's_order": {"agree": 1, "disagree": 0}, "mean_difference": -0.135, "mean_absolute_difference_as_percent_of_the_mean_size": 9.6, "mean_absolute_difference_in_changes_between_members_as_percent_of_their_mean_size": 33.9}, "CCSD(T) on a cluster against r²SCAN+rVV10": {"on_each_member's_sign": {"agree": 2, "disagree": 0}, "on_each_pair's_order": {"agree": 1, "disagree": 0}, "mean_difference": -0.085, "mean_absolute_difference_as_percent_of_the_mean_size": 7.4, "mean_absolute_difference_in_changes_between_members_as_percent_of_their_mean_size": 37.5}, "RPBE against r²SCAN+rVV10": {"on_each_member's_sign": {"agree": 2, "disagree": 0}, "on_each_pair's_order": {"agree": 0, "disagree": 1}, "mean_difference": -0.58, "mean_absolute_difference_as_percent_of_the_mean_size": 41.1, "mean_absolute_difference_in_changes_between_members_as_percent_of_their_mean_size": 164.3}, "ωB97M-V on a cluster against r²SCAN+rVV10": {"on_each_member's_sign": {"agree": 2, "disagree": 0}, "on_each_pair's_order": {"agree": 1, "disagree": 0}, "mean_difference": -0.08, "mean_absolute_difference_as_percent_of_the_mean_size": 5.7, "mean_absolute_difference_in_changes_between_members_as_percent_of_their_mean_size": 21.4}}}, {"quantity": "the saddle's energy from the gas, in eV", "methods_and_checks": ["Plane-wave PAW DFT on slabs in VASP 6.6.1, with no zero-point terms. A learned potential proposed the structures, r²SCAN+rVV10 converged them, and any other method is a single point on those. This sort of step missed our check against measurements. Against 4 measured apparent activation energies, of silanes with silica's OH and of water with Al–CH₃, with zero-point terms added, r²SCAN+rVV10 was off by 0.27 eV on average (31% of their mean size), and too low in 2. On the same structures the error was 0.26 eV (30%) in HSE06-D3(BJ), 0.28 eV (33%) in rev-vdW-DF2, 0.48 eV (56%) in RPBE. Of 5 differences over 0.3 eV between those cases, r²SCAN+rVV10 had the right sign in 3, and was off by 0.45 eV (55%) on average. One reference was measured in supercritical CO₂, and one is our slope through two measured rates. No barrier of a metal precursor, or on a nitride, was checked. As a rough test of energies, one molecule's ligand exchanges in r²SCAN+rVV10 released this share of a whole cycle's measured heat, which includes the film's condensation: 72% for Al₂O₃. These checks, and any counts of repeated searches, are from calculations in our DFT code, another code. On our DFT code's structures for 81 cases, VASP's barriers and energies differed from that code's by a mean 0.016 eV in r²SCAN+rVV10 (1.4% of their mean size), by 0.009 eV or less in HSE06-D3(BJ) and RPBE (under 1%), and by 0.031 eV in rev-vdW-DF2 (3%). In the 38 quickest of 64 cases that were repeated whole, r²SCAN+rVV10's values differed by a median 0.013 eV (1%). But three of those searches ended with another path or site, and had values up to fourfold, or 1.5 eV, apart. RPBE has no dispersion term, so can put a state that dispersion binds, as it does a large adsorbed molecule, far too high. The methods' agreement is therefore also counted without it. A value “on a cluster” is a hybrid's on the slab, corrected to the named method on a cluster that is cut from it, and so isn't independent of that hybrid's."], "members": [{"member": "Ge", "note": "Its own record lists a doubt.", "r²SCAN+rVV10": -0.1, "CCSD(T) on a cluster": 0.25, "HSE06-D3(BJ)": 0.06, "rev-vdW-DF2": -0.04, "RPBE": 0.61, "ωB97M-V on a cluster": 0.14}, {"member": "Sn", "r²SCAN+rVV10": -0.48, "CCSD(T) on a cluster": -0.32, "HSE06-D3(BJ)": -0.48, "rev-vdW-DF2": -0.48, "RPBE": -0.08, "ωB97M-V on a cluster": -0.33}], "agreement": {"margin": 0.03, "all methods but CCSD(T) on a cluster and RPBE and ωB97M-V on a cluster": {"on_each_member's_sign": {"agree": 1, "disagree": 1}, "on_each_pair's_order": {"agree": 1, "disagree": 0}}, "all methods": {"on_each_member's_sign": {"agree": 1, "disagree": 1}, "on_each_pair's_order": {"agree": 1, "disagree": 0}}, "HSE06-D3(BJ) against r²SCAN+rVV10": {"on_each_member's_sign": {"agree": 1, "disagree": 1}, "on_each_pair's_order": {"agree": 1, "disagree": 0}, "mean_difference": 0.08, "mean_absolute_difference_as_percent_of_the_mean_size": 27.6, "mean_absolute_difference_in_changes_between_members_as_percent_of_their_mean_size": 42.1}, "rev-vdW-DF2 against r²SCAN+rVV10": {"on_each_member's_sign": {"agree": 2, "disagree": 0}, "on_each_pair's_order": {"agree": 1, "disagree": 0}, "mean_difference": 0.03, "mean_absolute_difference_as_percent_of_the_mean_size": 10.3, "mean_absolute_difference_in_changes_between_members_as_percent_of_their_mean_size": 15.8}, "CCSD(T) on a cluster against r²SCAN+rVV10": {"on_each_member's_sign": {"agree": 1, "disagree": 1}, "on_each_pair's_order": {"agree": 1, "disagree": 0}, "mean_difference": 0.255, "mean_absolute_difference_as_percent_of_the_mean_size": 87.9, "mean_absolute_difference_in_changes_between_members_as_percent_of_their_mean_size": 50.0}, "RPBE against r²SCAN+rVV10": {"on_each_member's_sign": {"agree": 1, "disagree": 1}, "on_each_pair's_order": {"agree": 1, "disagree": 0}, "mean_difference": 0.555, "mean_absolute_difference_as_percent_of_the_mean_size": 191.4, "mean_absolute_difference_in_changes_between_members_as_percent_of_their_mean_size": 81.6}, "ωB97M-V on a cluster against r²SCAN+rVV10": {"on_each_member's_sign": {"agree": 1, "disagree": 1}, "on_each_pair's_order": {"agree": 1, "disagree": 0}, "mean_difference": 0.195, "mean_absolute_difference_as_percent_of_the_mean_size": 67.2, "mean_absolute_difference_in_changes_between_members_as_percent_of_their_mean_size": 23.7}}}, {"quantity": "the adsorption energy, in eV", "methods_and_checks": ["Plane-wave PAW DFT on slabs in VASP 6.6.1, with no zero-point terms. A learned potential proposed the structures, r²SCAN+rVV10 converged them, and any other method is a single point on those. This sort of step missed our check against measurements. Against 4 measured apparent activation energies, of silanes with silica's OH and of water with Al–CH₃, with zero-point terms added, r²SCAN+rVV10 was off by 0.27 eV on average (31% of their mean size), and too low in 2. On the same structures the error was 0.26 eV (30%) in HSE06-D3(BJ), 0.28 eV (33%) in rev-vdW-DF2, 0.48 eV (56%) in RPBE. Of 5 differences over 0.3 eV between those cases, r²SCAN+rVV10 had the right sign in 3, and was off by 0.45 eV (55%) on average. One reference was measured in supercritical CO₂, and one is our slope through two measured rates. No barrier of a metal precursor, or on a nitride, was checked. As a rough test of energies, one molecule's ligand exchanges in r²SCAN+rVV10 released this share of a whole cycle's measured heat, which includes the film's condensation: 72% for Al₂O₃. These checks, and any counts of repeated searches, are from calculations in our DFT code, another code. On our DFT code's structures for 81 cases, VASP's barriers and energies differed from that code's by a mean 0.016 eV in r²SCAN+rVV10 (1.4% of their mean size), by 0.009 eV or less in HSE06-D3(BJ) and RPBE (under 1%), and by 0.031 eV in rev-vdW-DF2 (3%). In the 38 quickest of 64 cases that were repeated whole, r²SCAN+rVV10's values differed by a median 0.013 eV (1%). But three of those searches ended with another path or site, and had values up to fourfold, or 1.5 eV, apart. RPBE has no dispersion term, so can put a state that dispersion binds, as it does a large adsorbed molecule, far too high. The methods' agreement is therefore also counted without it. A value “on a cluster” is a hybrid's on the slab, corrected to the named method on a cluster that is cut from it, and so isn't independent of that hybrid's."], "members": [{"member": "Ge", "note": "Its own record lists a doubt.", "r²SCAN+rVV10": -0.74, "CCSD(T) on a cluster": -0.74, "HSE06-D3(BJ)": -0.75, "rev-vdW-DF2": -0.72, "RPBE": -0.4, "ωB97M-V on a cluster": -0.74}, {"member": "Sn", "r²SCAN+rVV10": -1.18, "CCSD(T) on a cluster": -1.08, "HSE06-D3(BJ)": -1.08, "rev-vdW-DF2": -1.07, "RPBE": -0.55, "ωB97M-V on a cluster": -1.11}], "agreement": {"margin": 0.03, "all methods but CCSD(T) on a cluster and RPBE and ωB97M-V on a cluster": {"on_each_member's_sign": {"agree": 2, "disagree": 0}, "on_each_pair's_order": {"agree": 1, "disagree": 0}}, "all methods": {"on_each_member's_sign": {"agree": 2, "disagree": 0}, "on_each_pair's_order": {"agree": 1, "disagree": 0}}, "HSE06-D3(BJ) against r²SCAN+rVV10": {"on_each_member's_sign": {"agree": 2, "disagree": 0}, "on_each_pair's_order": {"agree": 1, "disagree": 0}, "mean_difference": 0.045, "mean_absolute_difference_as_percent_of_the_mean_size": 5.7, "mean_absolute_difference_in_changes_between_members_as_percent_of_their_mean_size": 25.0}, "rev-vdW-DF2 against r²SCAN+rVV10": {"on_each_member's_sign": {"agree": 2, "disagree": 0}, "on_each_pair's_order": {"agree": 1, "disagree": 0}, "mean_difference": 0.065, "mean_absolute_difference_as_percent_of_the_mean_size": 6.8, "mean_absolute_difference_in_changes_between_members_as_percent_of_their_mean_size": 20.5}, "CCSD(T) on a cluster against r²SCAN+rVV10": {"on_each_member's_sign": {"agree": 2, "disagree": 0}, "on_each_pair's_order": {"agree": 1, "disagree": 0}, "mean_difference": 0.05, "mean_absolute_difference_as_percent_of_the_mean_size": 5.2, "mean_absolute_difference_in_changes_between_members_as_percent_of_their_mean_size": 22.7}, "RPBE against r²SCAN+rVV10": {"on_each_member's_sign": {"agree": 2, "disagree": 0}, "on_each_pair's_order": {"agree": 1, "disagree": 0}, "mean_difference": 0.485, "mean_absolute_difference_as_percent_of_the_mean_size": 50.5, "mean_absolute_difference_in_changes_between_members_as_percent_of_their_mean_size": 65.9}, "ωB97M-V on a cluster against r²SCAN+rVV10": {"on_each_member's_sign": {"agree": 2, "disagree": 0}, "on_each_pair's_order": {"agree": 1, "disagree": 0}, "mean_difference": 0.035, "mean_absolute_difference_as_percent_of_the_mean_size": 3.6, "mean_absolute_difference_in_changes_between_members_as_percent_of_their_mean_size": 15.9}}}, {"quantity": "the reaction energy, in eV", "methods_and_checks": ["Plane-wave PAW DFT on slabs in VASP 6.6.1, with no zero-point terms. A learned potential proposed the structures, r²SCAN+rVV10 converged them, and any other method is a single point on those. This sort of step missed our check against measurements. Against 4 measured apparent activation energies, of silanes with silica's OH and of water with Al–CH₃, with zero-point terms added, r²SCAN+rVV10 was off by 0.27 eV on average (31% of their mean size), and too low in 2. On the same structures the error was 0.26 eV (30%) in HSE06-D3(BJ), 0.28 eV (33%) in rev-vdW-DF2, 0.48 eV (56%) in RPBE. Of 5 differences over 0.3 eV between those cases, r²SCAN+rVV10 had the right sign in 3, and was off by 0.45 eV (55%) on average. One reference was measured in supercritical CO₂, and one is our slope through two measured rates. No barrier of a metal precursor, or on a nitride, was checked. As a rough test of energies, one molecule's ligand exchanges in r²SCAN+rVV10 released this share of a whole cycle's measured heat, which includes the film's condensation: 72% for Al₂O₃. These checks, and any counts of repeated searches, are from calculations in our DFT code, another code. On our DFT code's structures for 81 cases, VASP's barriers and energies differed from that code's by a mean 0.016 eV in r²SCAN+rVV10 (1.4% of their mean size), by 0.009 eV or less in HSE06-D3(BJ) and RPBE (under 1%), and by 0.031 eV in rev-vdW-DF2 (3%). In the 38 quickest of 64 cases that were repeated whole, r²SCAN+rVV10's values differed by a median 0.013 eV (1%). But three of those searches ended with another path or site, and had values up to fourfold, or 1.5 eV, apart. RPBE has no dispersion term, so can put a state that dispersion binds, as it does a large adsorbed molecule, far too high. The methods' agreement is therefore also counted without it. A value “on a cluster” is a hybrid's on the slab, corrected to the named method on a cluster that is cut from it, and so isn't independent of that hybrid's."], "members": [{"member": "Ge", "note": "Its own record lists a doubt.", "r²SCAN+rVV10": 0.19, "HSE06-D3(BJ)": 0.13, "rev-vdW-DF2": 0.17, "RPBE": 0.02}, {"member": "Sn", "r²SCAN+rVV10": 0.15, "HSE06-D3(BJ)": 0.03, "rev-vdW-DF2": 0.1, "RPBE": -0.12}], "agreement": {"margin": 0.03, "all methods but RPBE": {"on_each_member's_sign": {"agree": 1, "disagree": 0, "too_close_to_tell": 1}, "on_each_pair's_order": {"agree": 1, "disagree": 0}}, "all methods": {"on_each_member's_sign": {"agree": 0, "disagree": 1, "too_close_to_tell": 1}, "on_each_pair's_order": {"agree": 1, "disagree": 0}}, "HSE06-D3(BJ) against r²SCAN+rVV10": {"on_each_member's_sign": {"agree": 1, "disagree": 0, "too_close_to_tell": 1}, "on_each_pair's_order": {"agree": 1, "disagree": 0}, "mean_difference": -0.09, "mean_absolute_difference_as_percent_of_the_mean_size": 52.9, "mean_absolute_difference_in_changes_between_members_as_percent_of_their_mean_size": 150.0}, "rev-vdW-DF2 against r²SCAN+rVV10": {"on_each_member's_sign": {"agree": 2, "disagree": 0}, "on_each_pair's_order": {"agree": 1, "disagree": 0}, "mean_difference": -0.035, "mean_absolute_difference_as_percent_of_the_mean_size": 20.6, "mean_absolute_difference_in_changes_between_members_as_percent_of_their_mean_size": 75.0}, "RPBE against r²SCAN+rVV10": {"on_each_member's_sign": {"agree": 0, "disagree": 1, "too_close_to_tell": 1}, "on_each_pair's_order": {"agree": 1, "disagree": 0}, "mean_difference": -0.22, "mean_absolute_difference_as_percent_of_the_mean_size": 129.4, "mean_absolute_difference_in_changes_between_members_as_percent_of_their_mean_size": 250.0}}}]}